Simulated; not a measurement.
{"formula": "RbInS2", "space_group": "I4/mcm", "property": "relaxed structure and formation energy", "method": {"name": "r²SCAN+rVV10", "program": "dft"}, "notes": ["A learned potential took the relaxation's first steps, and DFT finished it. No distortion of lower symmetry was looked for, except any that an order of spins or orbitals brings, so the crystal may be unstable against one.", "The hull is built from a list of measured and predicted phases of these elements, in the same method. Most of those were relaxed by a learned potential and then loosely by DFT, which in a few left the potential's cell as it was.", "The formation energy is relative to bcc Rb, fcc In and orthorhombic S₈.", "The gap in r²SCAN+rVV10 is typically 20 to 30% too narrow, by our tests."], "structure": {"cell": {"a": 7.966, "c": 6.753}, "sites": [["Rb", "4a", 0, 0, 0.25], ["In", "4b", 0, 0.5, 0.25], ["S", "8h", 0.1635, 0.6635, 0]], "relaxed_in": "r²SCAN+rVV10", "before_relaxation": {"source": "a calculated one from the Materials Cloud three-dimensional crystals database, as copied in the data set Massive Atomic Diversity", "space_group": "I4/mcm", "cell": {"a": 7.951, "c": 6.748}, "sites": [["Rb", "4a", 0, 0, 0.25], ["In", "4b", 0, 0.5, 0.25], ["S", "8h", 0.1638, 0.6638, 0]]}}, "values": {"formation_energy_eV_per_atom": -1.152, "energy_above_hull_meV_per_atom": 24, "cohesive_energy_eV_per_atom": 3.56, "band_gap_eV": 2.7, "gap_is_direct": true, "least_direct_gap_eV": 2.7, "density_g_per_cm3": 4.1, "volume_Å3_per_atom": 26.78, "magnetic_order": "none", "dimensions_of_bonding": 3, "is_polar": false, "nearest_neighbours_Å": {"In–S": 2.5, "Rb–Rb": 3.38}, "neighbours": {"Rb": "2 Rb at 3.38 Å and 8 S at 3.43 Å [RbS₈ square antiprism]", "In": "4 S at 2.50 Å [InS₄ tetrahedron, angles 95 to 117°]", "S": "2 In at 2.50 Å (85° apart) and 4 Rb at 3.43 Å"}, "shortest_distances_of_other_pairs_Å": {"In–In": 3.38, "Rb–In": 3.98}, "lowest_mixture_of_other_formulas": [{"formula": "Rb4In2S5", "space_group": "P-1", "share_of_atoms": 0.55, "formation_energy_eV_per_atom": -1.239, "structure_is_from": "the Materials Project"}, {"formula": "RbIn3S5", "space_group": "P2/m", "share_of_atoms": 0.45, "formation_energy_eV_per_atom": -0.971, "structure_is_from": "the Materials Project"}], "energy_above_that_mixture_meV_per_atom": -34}, "measured": ["Measured on RbInS2 (C2/c): volume 29.33 Å³/atom (diffraction)."], "notes_on_the_results": {"notes": ["Through its 4 S, In shares edges with 2 In. That count leaves out Rb.", "The crystal lies 24 meV per atom above another structure of this formula, a measured one (COD 1535651) in space group C2/c. That structure has a formation energy of −1.177 eV per atom and 29.4 Å³ per atom, and is listed with 32 atoms in its primitive cell. On its own mesh of k-points, that structure's gap is 2.7 eV in r²SCAN+rVV10.", "The relaxed crystal is itself among the listed phases, one built by analogy with a form of RbInTe₂.", "No moments survive from a start with parallel spins.", "The band gap is direct, at Γ."], "on_the_method": {"known_error": "On compounds with a large volume per atom in our tests, it missed measured formation enthalpies by 0.06 eV per atom and volumes by 1.7% on average. Its competing phases and elements may have used any of our builds. Put on one zero, their energies agreed within 0.13 meV per atom in nine of ten, but about one magnetic run in fifty ended in another state."}}, "run_times": {"relaxation_and_ground_state": ["r²SCAN+rVV10 single point, 2 runs (8 atoms): 6 s (45 k-points, spin-polarised) and 7 s (192 k-points) on 4 vCPUs (AMD EPYC).", "r²SCAN+rVV10 relaxation (8 atoms, 45 k-points, 6 steps): 12 s on 4 vCPUs (AMD EPYC).", "r²SCAN+rVV10 single point with band energies, 2 runs (8 atoms, 45 k-points): 7 s (bands at 15 k-points) and 8 s (bands at 36 k-points) on 4 vCPUs (AMD EPYC).", "Together these used 2.7 vCPU-minutes."]}}